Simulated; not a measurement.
{"series": "Responses to fields and strains: Fluorite oxides with 4 Sc on cation sites and 2 W on cation sites, in a cell of 32 formula units, stress-free", "what_changes": "the host", "about": "These values are gathered from the members' own records, and the series may have further members that aren't given here. A pair of members is compared in the methods that have both. The methods disagree on it if two put it in opposite orders, each by more than any stated margin, and it's otherwise too close to tell if one is within that margin. Signs are counted likewise. A percentage is null where the mean size is within the margin. Agreement between methods doesn't show that they're right.", "quantities": [{"quantity": "the polar phase's mean static permittivity", "methods_and_checks": ["DFT, for one domain at 0 K, from structures that the learned potential PET-MAD proposed. Each functional has its own relaxations. Against measurements, the static permittivity of stress-free cells in r²SCAN+rVV10 had errors of −31 to +145% (8 values) in HfO2 and its alloys and −11 to +27% (6 values) in ZrO2 and its alloys."], "members": [{"member": "Hf0.5Zr0.5O2", "r²SCAN+rVV10": 24.2, "r²SCAN": 25.1, "PBEsol": 25.6, "LDA": 24.0, "HSE06": 24.4}, {"member": "HfO2", "r²SCAN+rVV10": 22.5, "r²SCAN": 23.3, "PBEsol": 24.0, "LDA": 22.6, "HSE06": 22.6}, {"member": "ZrO2", "r²SCAN+rVV10": 26.1, "r²SCAN": 27.2, "PBEsol": 27.5, "LDA": 25.6, "HSE06": 26.4}], "agreement": {"margin": 0.3, "all methods": {"on_each_member's_sign": {"agree": 3, "disagree": 0}, "on_each_pair's_order": {"agree": 3, "disagree": 0}}, "r²SCAN against r²SCAN+rVV10": {"on_each_member's_sign": {"agree": 3, "disagree": 0}, "on_each_pair's_order": {"agree": 3, "disagree": 0}, "mean_difference": 0.933, "mean_absolute_difference_as_percent_of_the_mean_size": 3.8, "mean_absolute_difference_in_changes_between_members_as_percent_of_their_mean_size": 8.3}, "PBEsol against r²SCAN+rVV10": {"on_each_member's_sign": {"agree": 3, "disagree": 0}, "on_each_pair's_order": {"agree": 3, "disagree": 0}, "mean_difference": 1.43, "mean_absolute_difference_as_percent_of_the_mean_size": 5.9, "mean_absolute_difference_in_changes_between_members_as_percent_of_their_mean_size": 2.8}, "LDA against r²SCAN+rVV10": {"on_each_member's_sign": {"agree": 3, "disagree": 0}, "on_each_pair's_order": {"agree": 3, "disagree": 0}, "mean_difference": -0.2, "mean_absolute_difference_as_percent_of_the_mean_size": 1.1, "mean_absolute_difference_in_changes_between_members_as_percent_of_their_mean_size": 16.7}, "HSE06 against r²SCAN+rVV10": {"on_each_member's_sign": {"agree": 3, "disagree": 0}, "on_each_pair's_order": {"agree": 3, "disagree": 0}, "mean_difference": 0.2, "mean_absolute_difference_as_percent_of_the_mean_size": 0.8, "mean_absolute_difference_in_changes_between_members_as_percent_of_their_mean_size": 5.6}}}, {"quantity": "the polar phase's e33, in C/m²", "methods_and_checks": ["DFT, for one domain at 0 K, from structures that the learned potential PET-MAD proposed. Each functional has its own relaxations. Signs are for an axis along the polarisation, as counted from the fluorite structure. This quantity wasn't checked against measurements in HfO2 or ZrO2."], "members": [{"member": "Hf0.5Zr0.5O2", "r²SCAN+rVV10": -1.74, "r²SCAN": -1.71, "PBEsol": -1.65, "LDA": -1.77, "HSE06": -1.71}, {"member": "HfO2", "r²SCAN+rVV10": -1.59, "r²SCAN": -1.55, "PBEsol": -1.53, "LDA": -1.6, "HSE06": -1.61}, {"member": "ZrO2", "r²SCAN+rVV10": -1.9, "r²SCAN": -1.86, "PBEsol": -1.78, "LDA": -1.92, "HSE06": -1.84}], "agreement": {"margin": 0.015, "all methods": {"on_each_member's_sign": {"agree": 3, "disagree": 0}, "on_each_pair's_order": {"agree": 3, "disagree": 0}}, "r²SCAN against r²SCAN+rVV10": {"on_each_member's_sign": {"agree": 3, "disagree": 0}, "on_each_pair's_order": {"agree": 3, "disagree": 0}, "mean_difference": 0.0367, "mean_absolute_difference_as_percent_of_the_mean_size": 2.1, "mean_absolute_difference_in_changes_between_members_as_percent_of_their_mean_size": 3.2}, "PBEsol against r²SCAN+rVV10": {"on_each_member's_sign": {"agree": 3, "disagree": 0}, "on_each_pair's_order": {"agree": 3, "disagree": 0}, "mean_difference": 0.09, "mean_absolute_difference_as_percent_of_the_mean_size": 5.2, "mean_absolute_difference_in_changes_between_members_as_percent_of_their_mean_size": 19.4}, "LDA against r²SCAN+rVV10": {"on_each_member's_sign": {"agree": 3, "disagree": 0}, "on_each_pair's_order": {"agree": 3, "disagree": 0}, "mean_difference": -0.02, "mean_absolute_difference_as_percent_of_the_mean_size": 1.1, "mean_absolute_difference_in_changes_between_members_as_percent_of_their_mean_size": 6.5}, "HSE06 against r²SCAN+rVV10": {"on_each_member's_sign": {"agree": 3, "disagree": 0}, "on_each_pair's_order": {"agree": 3, "disagree": 0}, "mean_difference": 0.0233, "mean_absolute_difference_as_percent_of_the_mean_size": 2.1, "mean_absolute_difference_in_changes_between_members_as_percent_of_their_mean_size": 25.8}}}, {"quantity": "the polar phase's d33 with its plane clamped, in pm/V", "methods_and_checks": ["DFT, for one domain at 0 K, from structures that the learned potential PET-MAD proposed. Each functional has its own relaxations. Signs are for an axis along the polarisation, as counted from the fluorite structure. This quantity wasn't checked against measurements in HfO2 or ZrO2."], "members": [{"member": "Hf0.5Zr0.5O2", "r²SCAN+rVV10": -4.71, "r²SCAN": -4.64, "PBEsol": -4.63, "LDA": -4.77, "HSE06": -4.57}, {"member": "HfO2", "r²SCAN+rVV10": -4.11, "r²SCAN": -4.03, "PBEsol": -4.13, "LDA": -4.14, "HSE06": -4.17}, {"member": "ZrO2", "r²SCAN+rVV10": -5.29, "r²SCAN": -5.18, "PBEsol": -5.12, "LDA": -5.34, "HSE06": -5.01}], "agreement": {"margin": 0.05, "all methods": {"on_each_member's_sign": {"agree": 3, "disagree": 0}, "on_each_pair's_order": {"agree": 3, "disagree": 0}}, "r²SCAN against r²SCAN+rVV10": {"on_each_member's_sign": {"agree": 3, "disagree": 0}, "on_each_pair's_order": {"agree": 3, "disagree": 0}, "mean_difference": 0.0867, "mean_absolute_difference_as_percent_of_the_mean_size": 1.8, "mean_absolute_difference_in_changes_between_members_as_percent_of_their_mean_size": 3.4}, "PBEsol against r²SCAN+rVV10": {"on_each_member's_sign": {"agree": 3, "disagree": 0}, "on_each_pair's_order": {"agree": 3, "disagree": 0}, "mean_difference": 0.0767, "mean_absolute_difference_as_percent_of_the_mean_size": 1.9, "mean_absolute_difference_in_changes_between_members_as_percent_of_their_mean_size": 16.1}, "LDA against r²SCAN+rVV10": {"on_each_member's_sign": {"agree": 3, "disagree": 0}, "on_each_pair's_order": {"agree": 3, "disagree": 0}, "mean_difference": -0.0467, "mean_absolute_difference_as_percent_of_the_mean_size": 1.0, "mean_absolute_difference_in_changes_between_members_as_percent_of_their_mean_size": 2.5}, "HSE06 against r²SCAN+rVV10": {"on_each_member's_sign": {"agree": 3, "disagree": 0}, "on_each_pair's_order": {"agree": 3, "disagree": 0}, "mean_difference": 0.12, "mean_absolute_difference_as_percent_of_the_mean_size": 3.4, "mean_absolute_difference_in_changes_between_members_as_percent_of_their_mean_size": 28.8}}}, {"quantity": "the tetragonal phase's mean static permittivity", "methods_and_checks": ["DFT, for one domain at 0 K, from structures that the learned potential PET-MAD proposed. Each functional has its own relaxations. Against measurements, the static permittivity of stress-free cells in r²SCAN+rVV10 had errors of −31 to +145% (8 values) in HfO2 and its alloys and −11 to +27% (6 values) in ZrO2 and its alloys."], "members": [{"member": "Hf0.5Zr0.5O2", "note": "In every method the tetragonal cell has distorted with the cell's own period, and only 58 to 65% of the Hf and Zr that could have eight bonds keep them. That can halve its permittivity.", "r²SCAN+rVV10": 46.4, "PBEsol": 43.9, "LDA": 39.5}, {"member": "HfO2", "note": "In every method the tetragonal cell has distorted with the cell's own period, and only 35 to 46% of the Hf and Zr that could have eight bonds keep them. That can halve its permittivity. The tetragonal phase's atoms moved further after its cell was relaxed, which leaves a stress of 0.8 GPa in r²SCAN+rVV10.", "r²SCAN+rVV10": 32.0, "r²SCAN": 36.6, "PBEsol": 40.3, "LDA": 31.0, "HSE06": 33.0}, {"member": "ZrO2", "note": "In r²SCAN, PBEsol and HSE06 the tetragonal cell has distorted with the cell's own period, and only 69 to 77% of the Hf and Zr that could have eight bonds keep them. That can halve its permittivity.", "r²SCAN+rVV10": 41.9, "r²SCAN": 49.6, "PBEsol": 44.7, "LDA": 36.3, "HSE06": 46.3}], "agreement": {"margin": 0.4, "all methods": {"on_each_member's_sign": {"agree": 3, "disagree": 0}, "on_each_pair's_order": {"agree": 2, "disagree": 1}}, "PBEsol against r²SCAN+rVV10": {"on_each_member's_sign": {"agree": 3, "disagree": 0}, "on_each_pair's_order": {"agree": 2, "disagree": 1}, "mean_difference": 2.87, "mean_absolute_difference_as_percent_of_the_mean_size": 11.3, "mean_absolute_difference_in_changes_between_members_as_percent_of_their_mean_size": 75.0}, "LDA against r²SCAN+rVV10": {"on_each_member's_sign": {"agree": 3, "disagree": 0}, "on_each_pair's_order": {"agree": 3, "disagree": 0}, "mean_difference": -4.5, "mean_absolute_difference_as_percent_of_the_mean_size": 11.2, "mean_absolute_difference_in_changes_between_members_as_percent_of_their_mean_size": 41.0}, "r²SCAN against r²SCAN+rVV10": {"on_each_member's_sign": {"agree": 2, "disagree": 0}, "on_each_pair's_order": {"agree": 1, "disagree": 0}, "mean_difference": 6.15, "mean_absolute_difference_as_percent_of_the_mean_size": 16.6, "mean_absolute_difference_in_changes_between_members_as_percent_of_their_mean_size": 31.3}, "HSE06 against r²SCAN+rVV10": {"on_each_member's_sign": {"agree": 2, "disagree": 0}, "on_each_pair's_order": {"agree": 1, "disagree": 0}, "mean_difference": 2.7, "mean_absolute_difference_as_percent_of_the_mean_size": 7.3, "mean_absolute_difference_in_changes_between_members_as_percent_of_their_mean_size": 34.3}}}, {"quantity": "the monoclinic phase's mean static permittivity", "methods_and_checks": ["DFT, for one domain at 0 K, from structures that the learned potential PET-MAD proposed. Each functional has its own relaxations. Against measurements, the static permittivity of stress-free cells in r²SCAN+rVV10 had errors of −31 to +145% (8 values) in HfO2 and its alloys and −11 to +27% (6 values) in ZrO2 and its alloys."], "members": [{"member": "Hf0.5Zr0.5O2", "r²SCAN+rVV10": 19.5, "r²SCAN": 19.9, "PBEsol": 20.5, "LDA": 19.4, "HSE06": 19.2}, {"member": "HfO2", "r²SCAN+rVV10": 18.5, "r²SCAN": 18.9, "PBEsol": 19.5, "LDA": 18.6, "HSE06": 18.3}, {"member": "ZrO2", "r²SCAN+rVV10": 20.7, "r²SCAN": 21.1, "PBEsol": 21.6, "LDA": 20.3, "HSE06": 20.3}], "agreement": {"margin": 0.2, "all methods": {"on_each_member's_sign": {"agree": 3, "disagree": 0}, "on_each_pair's_order": {"agree": 3, "disagree": 0}}, "r²SCAN against r²SCAN+rVV10": {"on_each_member's_sign": {"agree": 3, "disagree": 0}, "on_each_pair's_order": {"agree": 3, "disagree": 0}, "mean_difference": 0.4, "mean_absolute_difference_as_percent_of_the_mean_size": 2.0, "mean_absolute_difference_in_changes_between_members_as_percent_of_their_mean_size": 0.0}, "PBEsol against r²SCAN+rVV10": {"on_each_member's_sign": {"agree": 3, "disagree": 0}, "on_each_pair's_order": {"agree": 3, "disagree": 0}, "mean_difference": 0.967, "mean_absolute_difference_as_percent_of_the_mean_size": 4.9, "mean_absolute_difference_in_changes_between_members_as_percent_of_their_mean_size": 4.5}, "LDA against r²SCAN+rVV10": {"on_each_member's_sign": {"agree": 3, "disagree": 0}, "on_each_pair's_order": {"agree": 3, "disagree": 0}, "mean_difference": -0.133, "mean_absolute_difference_as_percent_of_the_mean_size": 1.0, "mean_absolute_difference_in_changes_between_members_as_percent_of_their_mean_size": 22.7}, "HSE06 against r²SCAN+rVV10": {"on_each_member's_sign": {"agree": 3, "disagree": 0}, "on_each_pair's_order": {"agree": 3, "disagree": 0}, "mean_difference": -0.3, "mean_absolute_difference_as_percent_of_the_mean_size": 1.5, "mean_absolute_difference_in_changes_between_members_as_percent_of_their_mean_size": 9.1}}}]}